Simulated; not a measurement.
{"formula": "KTl2MnCl6", "space_group": "P-1", "property": "electric field gradients and quadrupole couplings", "method": {"name": "r²SCAN+U+rVV10 (U = 1.7 eV on Mn)", "program": "dft", "known_error": "In our tests on 74 crystals, none a known magnet or with a U, 83 quadrupole couplings lay typically 10% from the measured ones, but small ones can be far off, and in four salts with nearly degenerate d orbitals Fe's Mössbauer splittings were mostly 1.6 to 3 times too large."}, "notes": ["The gradients are for atoms at rest. Vzz is the tensor's principal value of largest size. A coupling is the size of eQVzz/h, for the isotope's tabulated quadrupole moment Q (Stone, IAEA, INDC(NDS)-0833, 2021). A site's number counts its element's sites in the structure's order.", "Spin–orbit coupling is left out, which can move the gradients at and beside Tl. In our tests it moved some heavy elements' by next to nothing, and Bi's in Bi₂Se₃ by over half.", "We haven't compared a gradient at Tl with measurement, so the known error doesn't cover it.", "The gradients are those of the magnetic state, whose order, uneven filling of the orbitals or slight distortion can give a site a gradient or an asymmetry that the structure's symmetry forbids. Where it makes a site's atoms differ, the largest is given. An NQR line leaves out the hyperfine field of that order, which would split it.", "The remaining notes are on the crystal's structure and ground state.", "In our tests on five chlorides and bromides, the gap in r²SCAN with a U was up to 1.5 eV too narrow.", "r²SCAN+U+rVV10 can choose the wrong magnetic order, or give one to a crystal that really has none."], "caution": "The crystal's structure or ground state is in some doubt; see the notes after the results.", "structure": {"cell": {"a": 7.667, "b": 7.302, "c": 6.728, "alpha": 118.85, "beta": 87.92, "gamma": 118.16}, "sites": [["K", "1a", 0, 0, 0], ["Tl", "2i", 0.284, 0.501, 0.7595], ["Mn", "1f", 0.5, 0, 0.5], ["Cl", "2i", 0.207, 0.9384, 0.3214], ["Cl", "2i", 0.3338, 0.5282, 0.2913], ["Cl", "2i", 0.3592, 0.0028, 0.8069]], "relaxed_in": "r²SCAN+U+rVV10 (U = 1.7 eV on Mn)", "starting_structure": "a calculated one from the Alexandria database"}, "values": {"sites": {"K": {"Vzz_1e21_V_per_m2": -1.67, "asymmetry": 0.65, "isotope": "39K", "quadrupole_coupling_size_MHz": 2.43, "highest_NQR_line_MHz": 1.3}, "Tl": {"Vzz_1e21_V_per_m2": -5.35, "asymmetry": 0.41}, "Mn": {"Vzz_1e21_V_per_m2": -3.22, "asymmetry": 0.1, "isotope": "55Mn", "quadrupole_coupling_size_MHz": 25.7, "highest_NQR_line_MHz": 7.69}, "Cl1": {"Vzz_1e21_V_per_m2": 14.9, "asymmetry": 0.17, "Vzz_axis": "towards a neighbouring Mn", "isotope": "35Cl", "quadrupole_coupling_size_MHz": 29.4, "highest_NQR_line_MHz": 14.8}, "Cl2": {"Vzz_1e21_V_per_m2": 2.96, "asymmetry": 0.23, "Vzz_axis": "towards a neighbouring Mn", "isotope": "35Cl", "quadrupole_coupling_size_MHz": 5.84, "highest_NQR_line_MHz": 2.95}, "Cl3": {"Vzz_1e21_V_per_m2": 14.2, "asymmetry": 0.28, "Vzz_axis": "towards a neighbouring Mn", "isotope": "35Cl", "quadrupole_coupling_size_MHz": 28.1, "highest_NQR_line_MHz": 14.2}}}, "ground_state": {"method": "r²SCAN+U+rVV10", "program": "dft", "energy_above_hull_meV_per_atom": 80, "magnetic_order": "ferromagnetic", "kind_of_order_is_decided_in_this_method": false}, "notes_on_the_results": {"notes": ["By Löwdin's projections, Cl1's p orbital along the axis of Vzz holds 1.69 electrons, and the two across it 1.91 each on average; Cl2's p orbital along the axis of Vzz holds 1.86 electrons, and the two across it 1.86 each on average; Cl3's p orbital along the axis of Vzz holds 1.69 electrons, and the two across it 1.90 each on average. These counts move charge from anions to cations, so they compare only between sites with like neighbours, and to about 0.03 electron. In our tests such counts followed large changes of a gradient, but not always those of about 10%.", "The remaining notes are on the crystal's structure and ground state.", "The magnetic order is undecided, since the lowest states are too close to rank with confidence.", "The gap depends on the order: in r²SCAN+U+rVV10 and on the same k-points, another state, with opposed spins and no net moment, has a gap that is 0.08 eV wider.", "The electrons with a U may settle in several states, and this is the lowest that a search found in this cell."]}, "run_times": {"this_property": ["r²SCAN+U+rVV10 single point with electric field gradients (10 atoms, 144 k-points, spin-polarised): 39 s on 16 vCPUs (Intel Xeon).", "r²SCAN+U+rVV10 single point (10 atoms, 144 k-points, spin-polarised): 45 s on 16 vCPUs (Intel Xeon).", "Together these used 22 vCPU-minutes."]}}